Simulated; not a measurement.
{"formula": "WTe3O12", "space_group": "P-1", "property": "refractive index and optical absorption", "method": {"name": "r²SCAN by independent particles, moved to HSE06's gap, without excitons, local fields, phonons or spin–orbit coupling", "program": "dft", "known_error": "In our tests on 54 crystals with direct gaps over 1.2 eV, it missed the refractive index measured below the gap by 3% on average, while Abbe numbers were about a quarter too high, and absorption near the edge was often only half the measured."}, "notes": ["If p, d or f levels of W and Te form a band edge, spin–orbit coupling mixes them, which can brighten a weak or forbidden transition, though not one that parity forbids, and can shrink the spread between polarisations.", "The onsets share the error of HSE06's gap. In our tests on 25 oxides of early transition metals to which it gave 2 to 4 eV, HSE06 missed the measured gap, mostly an edge of absorption, by 0.4 eV on average, and was usually too wide.", "The remaining notes are on the crystal's structure and ground state.", "The gap in r²SCAN is typically 20 to 30% too narrow, by our tests."], "structure": {"cell": {"a": 4.995, "b": 5.232, "c": 7.232, "alpha": 86.32, "beta": 89.95, "gamma": 89.98}, "sites": [["W", "1a", 0, 0, 0], ["Te", "1b", 0, 0, 0.5], ["Te", "1e", 0.5, 0.5, 0], ["Te", "1h", 0.5, 0.5, 0.5], ["O", "2i", 0.1151, 1.0016, 0.7497], ["O", "2i", 0.1857, 0.3141, 0.4337], ["O", "2i", 0.1926, 0.6922, 0.0577], ["O", "2i", 0.3081, 0.1913, 0.0557], ["O", "2i", 0.3147, 0.8138, 0.434], ["O", "2i", 0.3696, 0.5009, 0.7496]], "relaxed_in": "r²SCAN", "starting_structure": "a calculated one from the Materials Project"}, "values": {"refractive_index_at_long_wavelengths": 2.16, "electronic_permittivity": 4.65, "refractive_index_at_589_nm": 2.24, "refractive_index_at_589_nm_by_polarisation": {"at 14° from a": 2.22, "at 40° from c": 2.22, "at 34° from b": 2.27}, "birefringence_at_long_wavelengths": 0.035, "birefringence_at_589_nm": 0.049, "abbe_number": 19, "onset_of_direct_absorption_at_1_per_μm_eV": 3.87, "onset_above_band_gap_eV": 0.36, "onset_of_direct_absorption_at_10_per_μm_eV": 4.17, "direct_absorption_at_589_nm_per_μm": 0, "efficiency_of_an_ideal_solar_cell_0.5_μm_thick_by_direct_absorption_percent": 0.3}, "ground_state": {"method": "r²SCAN", "program": "dft", "energy_above_hull_meV_per_atom": 12, "magnetic_order": "none"}, "notes_on_the_results": {"notes": ["Every transition is moved up by 1.01 eV, which makes the least direct gap 3.51 eV, as in HSE06. That is also its band gap. The calculated cell is nearly 2 copies of a smaller one, whose bands it folds together, so the least direct gap here may be an indirect gap of that smaller cell.", "The transition across r²SCAN's least direct gap, at Γ in this cell's folded zone, is forbidden or nearly so: its Kane energy 2|p|²/m is under 0.01 eV. The first transition at that point whose mean Kane energy is 1 eV or more lies 0.52 eV higher.", "Direct absorption that is under 1 per μm, but can still matter in a thick piece, begins at the least direct gap of 3.51 eV.", "Some polarisation reaches 1 per μm at 3.80 eV, and at 4.04 eV all of them do, a spread of 0.24 eV. The first polarisation lies at 33° from b and the last at 28° from a, 75° apart.", "Up to 11 eV, the mean ε₂, smoothed by 0.1 eV, has a peak of 5.7 at 5.1 eV."]}, "run_times": {"this_property": ["HSE06 single point with band energies (16 atoms, 60 k-points, bands at 8 k-points): 28 s on 16 vCPUs (AMD EPYC).", "r²SCAN single point with independent-particle optics (16 atoms, 90 k-points, 45-point k-mesh for the optics, 116 bands, k·p interpolation between the k-points): 67 s on 4 vCPUs (AMD EPYC).", "r²SCAN single point with independent-particle optics (16 atoms, 90 k-points, 1 k-point for the optics, 30 empty bands): 28 s on 4 vCPUs (AMD EPYC).", "Together these used 14 vCPU-minutes."]}}